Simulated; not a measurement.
{"guest": "Cu", "face": "NiAl(100)", "about": "Cu in place of Al, from the face inwards. That bears on whether it gathers at the face of a growing film of NiAl, or is buried in it. The face was cut from the crystal with a = 2.88 Å, with Al outermost.", "method": "Plane-wave PAW DFT in VASP 6.6.1, with its usual datasets at 450 eV. rev-vdW-DF2 made the structures, from the proposals of the learned potential PET-MAD. RPBE, BEEF-vdW and r²SCAN+rVV10 are single points on those, with all lengths scaled to each one's own lattice. The face is an ideal one, in a small cell with no other defect, and energies are electronic unless they say otherwise. The slab is Al40Ni32, 11.5 Å thick with its lowest 24 atoms held, in a cell of 0.66 nm² by 25 Å. Its k-mesh is 3×3 for structures and 4×4 shifted for energies, which are extrapolated from a Gaussian smearing of 0.2 eV, and have a dipole correction. The slab's runs have no spin, and each state was tested for a magnet from one start in rev-vdW-DF2. Against rev-vdW-DF2's, lengths are +1.3% in RPBE, +0.7% in BEEF-vdW, -0.7% in r²SCAN+rVV10. The guest is counted from solid Cu, and the atom that it replaces from solid Al, which needn't be in equilibrium with this compound.", "search": "One Al atom was replaced in each of 3 of its planes. At each site, PET-MAD relaxed 32 starts up to 1.5 Å off the site, and DFT the lowest one or two that stayed within 2.4 Å of it and left the other atoms on theirs. Any structure in which whole planes of the film had slid was set aside, even if lower, since these values are for the unfaulted film. The guest may be lower between the atoms, on top of the face, or where a neighbour has filled the site, none of which is sought here, and nor is any barrier.", "known_errors": ["Our check against measurements, mostly quoted ones, had only lone atoms in pure metals, with no halogen and only two on a lattice site. It added the interstitials' zero-point energies. For the deepest H's energy against the enthalpy of solution in the bulk, in 14 cases (H), rev-vdW-DF2 was off by a mean 0.11 eV (24% of their mean size), and by 21% in the changes between them, which met our mark. The first figure is 42% in RPBE, 52% in BEEF-vdW and 23% in r²SCAN+rVV10. For the face's state against the deepest, beside the enthalpy of segregation, in 15 cases (C, S, Si and H), rev-vdW-DF2 was off by a mean 0.29 eV (23% of their mean size), and by 56% in the changes between them, which missed our mark. The first figure is 25% in RPBE, 25% in BEEF-vdW and 30% in r²SCAN+rVV10. Those on a lattice site were off by 0.70 eV (50%) and 0.75 eV (79%), against measurements that we had marked beforehand as weak.", "In random samples, the differences between a case's states and tops moved by a mean 0.01 eV (1% of their mean size) and at most 0.10 eV, in 174 cases, with two more k-points each way in rev-vdW-DF2. Lone atoms' formation energies then moved by a mean 0.01 eV (1% of their mean size) and at most 0.14 eV, in 171 cases. The Bader charges' grid wasn't tested.", "Our DFT code, a second code with its own datasets, differed on the energies between states and tops by a mean 0.02 eV (1% of their mean size) and at most 0.14 eV, in 122 cases, and in r²SCAN+rVV10 by a mean 0.02 eV (1% of their mean size) and at most 0.15 eV, in 122 cases. It didn't repeat the formation energies.", "On lattice sites, a larger slab moved those differences in rev-vdW-DF2 by a mean 0.11 eV (13% of their mean size) and at most 0.53 eV, in 18 cases, and the formation energies by a mean 0.09 eV (5% of their mean size) and at most 0.59 eV, in 20 cases.", "Between the atoms, a larger slab moved those differences in rev-vdW-DF2 by a mean 0.08 eV (4% of their mean size) and at most 0.37 eV, in 9 cases, and the formation energies by a mean 0.05 eV (4% of their mean size) and at most 0.20 eV, in 9 cases.", "With three times the starts, on the same potential, 1 of 119 states and 1 of 15 tops were new or over 0.05 eV lower."], "sites": [{"site_under_the_outermost_atoms_Å": 0.0, "the_guest_lies": "in the site", "formation_energy_eV": {"rev-vdW-DF2": 0.23, "RPBE": 0.13, "BEEF-vdW": 0.14, "r²SCAN+rVV10": 0.29, "range": "0.16 eV, 81% of their mean size", "signs": "agree"}, "energy_over_that_at_5.7_Å_eV": {"rev-vdW-DF2": -0.83, "RPBE": -0.92, "BEEF-vdW": -0.95, "r²SCAN+rVV10": -0.91, "range": "0.12 eV, 13% of their mean size", "signs": "agree"}, "in_rev-vdW-DF2": {"move_off_the_site_Å": 0.05, "height_over_the_clean_face's_outermost_atoms_Å": -0.05, "nearest_neighbours_Å": {"Ni": [2.49, 2.49, 2.49, 2.49], "Al": [2.76, 2.78, 2.78, 2.78, 2.78]}, "bader_charge_e": -0.24, "largest_move_of_a_film_atom_Å": 0.1, "it_and_its_neighbours_Å": "Cu 0.00 0.00 -0.05; Ni 0.00 -2.08 -1.42; Ni 0.00 2.08 -1.42; Ni -2.08 0.00 -1.42; Ni 2.08 0.00 -1.42; Al 0.00 0.00 -2.81; Al -1.96 -1.96 -0.02; Al -1.96 1.97 -0.01; Al 1.97 -1.96 -0.01; Al 1.97 1.97 -0.01"}}, {"site_under_the_outermost_atoms_Å": 2.9, "the_guest_lies": "in the site", "formation_energy_eV": {"rev-vdW-DF2": 0.86, "RPBE": 0.84, "BEEF-vdW": 0.88, "r²SCAN+rVV10": 1.0, "range": "0.16 eV, 18% of their mean size", "signs": "agree"}, "energy_over_that_at_5.7_Å_eV": {"rev-vdW-DF2": -0.21, "RPBE": -0.22, "BEEF-vdW": -0.21, "r²SCAN+rVV10": -0.2, "range": "0.02 eV, 10% of their mean size", "signs": "agree"}, "in_rev-vdW-DF2": {"move_off_the_site_Å": 0.03, "height_over_the_clean_face's_outermost_atoms_Å": -2.82, "nearest_neighbours_Å": {"Ni": [2.56, 2.56, 2.56, 2.56, 2.6, 2.6, 2.6, 2.6], "Al": [2.66, 2.8, 2.8, 2.81, 2.81, 2.85]}, "bader_charge_e": -0.16, "largest_move_of_a_film_atom_Å": 0.17, "it_and_its_neighbours_Å": "Cu 0.00 0.00 -2.82; Ni 2.06 0.00 -4.33; Ni 0.00 2.06 -4.33; Ni 0.00 -2.06 -4.33; Ni -2.06 0.00 -4.33; Ni 0.00 -2.11 -1.30; Ni 0.00 2.10 -1.29; Ni -2.11 0.00 -1.30; Ni 2.10 0.00 -1.29; Al 0.00 0.00 -0.17; Al 1.98 1.98 -2.85; Al 1.98 -1.98 -2.85; Al -1.99 1.98 -2.85; Al -1.99 -1.98 -2.85; Al 0.00 0.00 -5.68"}}, {"site_under_the_outermost_atoms_Å": 5.7, "the_guest_lies": "in the site", "formation_energy_eV": {"rev-vdW-DF2": 1.07, "RPBE": 1.05, "BEEF-vdW": 1.09, "r²SCAN+rVV10": 1.2, "range": "0.15 eV, 14% of their mean size", "signs": "agree"}, "in_rev-vdW-DF2": {"move_off_the_site_Å": 0.0, "height_over_the_clean_face's_outermost_atoms_Å": -5.73, "nearest_neighbours_Å": {"Ni": [2.51, 2.51, 2.51, 2.51, 2.52, 2.52, 2.52, 2.52], "Al": [2.81, 2.83, 2.83, 2.83, 2.83, 2.88]}, "bader_charge_e": -0.12, "largest_move_of_a_film_atom_Å": 0.06, "it_and_its_neighbours_Å": "Cu 0.00 0.00 -5.73; Ni 0.00 -2.05 -7.17; Ni 0.00 2.05 -7.17; Ni -2.05 0.00 -7.17; Ni 2.05 0.00 -7.17; Ni 0.00 -2.07 -4.29; Ni 0.00 2.07 -4.29; Ni 2.07 0.00 -4.29; Ni -2.07 0.00 -4.29; Al 0.00 0.00 -2.91; Al -2.00 2.00 -5.73; Al 2.00 2.00 -5.73; Al 2.00 -2.00 -5.73; Al -2.00 -2.00 -5.73; Al 0.00 0.00 -8.60"}}], "doubts": ["Some of these results are doubtful; see the notes after them."], "notes_on_the_results": {"doubts": ["The clean slab may be a magnet, as its test with spin gave no usable energy."]}, "run_times": ["rev-vdW-DF2 single points on a crystal at several volumes in VASP, 3 runs (1 to 2 atoms): 364 to 406 s each on 16 vCPUs (AMD EPYC).", "RPBE single points on a crystal at several volumes in VASP, 3 runs (1 to 2 atoms): 19 to 28 s each on 16 vCPUs (AMD EPYC).", "BEEF-vdW single points on a crystal at several volumes in VASP, 3 runs (1 to 2 atoms): 333 to 385 s each on 16 vCPUs (AMD EPYC).", "r²SCAN+rVV10 single points on a crystal at several volumes in VASP, 3 runs (1 to 2 atoms): 81 to 100 s each on 16 vCPUs (AMD EPYC).", "a search with the learned potential PET-MAD, 4 runs (72 atoms): 48 to 72 s each on 16 vCPUs (AMD EPYC, Intel Xeon).", "rev-vdW-DF2 relaxation of a slab in VASP, with the learned potential PET-MAD choosing the steps, 5 runs (72 atoms): 341 to 1,312 s each on 16 vCPUs (AMD EPYC, Intel Xeon).", "rev-vdW-DF2 single point on a slab in VASP, with Bader's charges by critic2, 4 runs (72 atoms): 489 to 659 s each on 16 vCPUs (AMD EPYC, Intel Xeon).", "RPBE, BEEF-vdW and r²SCAN+rVV10 single points on a slab in VASP, 4 runs (72 atoms): 1,467 to 2,877 s each on 16 vCPUs (AMD EPYC, Intel Xeon).", "rev-vdW-DF2 test for spin in VASP, 4 runs (72 atoms): 5,121 to 9,046 s each on 16 vCPUs (AMD EPYC)."]}